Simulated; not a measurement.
{"formula": "TlMnAcBr6", "space_group": "P-31c", "property": "magnetic ground state among collinear orders", "method": {"name": "r²SCAN+U+rVV10 (U = 1.7 eV on Mn)", "program": "dft", "known_error": "On oxides and halides with a U in our tests, it told rightly whether a magnet has a net moment or is an antiferromagnet in 158 of 184, missed measured ordered moments by 0.3 μB on average, and gave an order to 10 of 11 that really have none."}, "notes": ["The moments are spins alone, and a site's is that within a sphere whose radius is about 0.4 of its atom's shortest bond.", "The values with spin–orbit coupling rest on a further run, with no atom moved and the spins started along c. All the others leave it out.", "In our tests on five chlorides and bromides, the gap in r²SCAN with a U was up to 1.5 eV too narrow.", "With spin–orbit coupling a gap in r²SCAN+U+rVV10 is usually too narrow, so it needn't be nearer the real one than the gap without."], "caution": "Some of these results are doubtful; see the notes after them.", "structure": {"cell": {"a": 7.464, "c": 13.521}, "sites": [["Tl", "2b", 0, 0, 0], ["Mn", "2c", "1/3", "2/3", 0.25], ["Ac", "2d", "2/3", "1/3", 0.25], ["Br", "12i", 0.034, 0.3834, 0.1309]], "relaxed_in": "r²SCAN+U+rVV10 (U = 1.7 eV on Mn)", "starting_structure": "a calculated one from the Alexandria database"}, "values": {"magnetic_order": "antiferromagnetic", "kind_of_order_is_decided_in_this_method": false, "net_moment_μB_per_formula_unit": 0.0, "site_moments_μB": {"Mn": [4.57, -4.57]}, "with_spin_orbit": {"sizes_of_spin_moments_μB": {"Mn": 4.57}}, "without_it_on_the_same_k_points": {"sizes_of_spin_moments_μB": {"Mn": 4.57}}, "list_of_orders": [{"order": "the ground state's order (spins opposed in none of the Mn–Mn pairs at 7.46 Å and all at 8.02 Å)", "energy_meV_per_magnetic_atom": -0.5}, {"order": "spins opposed in 2/3 of the Mn–Mn pairs at 7.46 Å and 1/3 at 8.02 Å", "energy_meV_per_magnetic_atom": -0.4}, {"order": "spins opposed in 2/3 of the Mn–Mn pairs at 7.46 Å and half at 8.02 Å", "energy_meV_per_magnetic_atom": -0.3}, {"order": "spins opposed in none of the Mn–Mn pairs at 7.46 Å and half at 8.02 Å", "energy_meV_per_magnetic_atom": -0.2}, {"order": "parallel spins", "energy_meV_per_magnetic_atom": 0}]}, "ground_state": {"method": "r²SCAN+U+rVV10", "program": "dft", "energy_above_hull_meV_per_atom": 105}, "notes_on_the_results": {"notes": ["By their coarse meshes of k-points, the list's energies can be several meV off.", "The magnetic order is undecided, since the lowest states are too close to rank with confidence. One of them has a net moment of 5.0 μB per formula unit, and the values are for another. Spins are parallel out to 7.46 Å, and opposed in all of the Mn–Mn pairs at 8.02 Å and in all at 10.95 Å. The spins form alternating (001) layers, 6.8 Å apart. With its spins parallel, the net moment is 5.00 μB per formula unit, which counts the spin outside the spheres too. The spins lie 7.5 Å or more apart and hardly couple, so they would be paramagnetic at all but the lowest temperatures.", "This is the lowest state found from six collinear starts. The list's distances and energies, per Mn, are from rougher runs with fewer k-points, on the structure relaxed from parallel spins. With the full k-points, and relaxed only where that promised a gain, this state lies 0.5 meV per Mn below parallel spins. Relaxing this order promised next to no gain, so its structure is the one to which the parallel start relaxed. The gap depends on the order: in r²SCAN+U+rVV10 and on the same k-points, another state, with a net moment of 5.0 μB per formula unit, has a gap that is 0.24 eV narrower. The list leaves out further states, from −0.1 up."]}}